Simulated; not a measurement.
{"formula": "Ce3Pb3Sn4", "space_group": "Cmmm", "property": "Bader charges", "method": {"name": "r²SCAN, with Bader's analysis of the density", "program": "our DFT code", "known_error": "In our tests on over 100 crystals, our DFT code's and VASP's mean charges of an element differed by 0.01 e in the median, and by about 0.3 e at most, in perchlorates, where our DFT code's match a calculation with all the electrons."}, "notes": ["Sites are numbered by element in the order of the structure's list, and are given only where an element's atoms differ by 0.05 e or more.", "A Bader charge is not an oxidation state: in a salt it's usually smaller, and in an alloy it also counts how the atoms share the space.", "Our own script averages the atoms' charges, and gives any maximum of the density on a bond between two like atoms of a non-metal or metalloid to those atoms.", "Electrons between the atoms, as in an electride, count as an atom's unless the density has a maximum there.", "The values leave out spin–orbit coupling.", "The remaining notes are on the crystal's structure and ground state.", "r²SCAN leaves the 4f electron of trivalent Ce at the Fermi level, which can make an insulator a metal. A partly filled 4f shell has several states in r²SCAN, and a calculation can end in one that is up to 0.1 eV per atom above the lowest.", "r²SCAN can give a metal moments that are too large, or that the real one lacks, and can choose the wrong order."], "caution": "The crystal's structure or ground state is in some doubt; see the notes after the results.", "structure": {"cell": {"a": 4.553, "b": 26.406, "c": 4.78}, "sites": [["Ce", "2a", 0, 0, 0], ["Ce", "4i", 0, 0.1864, 0], ["Pb", "2c", 0.5, 0, 0.5], ["Pb", "4j", 0, 0.0974, 0.5], ["Sn", "4i", 0, 0.4056, 0], ["Sn", "4j", 0, 0.2875, 0.5]], "relaxed_in": "r²SCAN", "starting_structure": "a calculated one from the Open Quantum Materials Database"}, "values": {"mean_charges_e": {"Ce": 1.33, "Pb": -0.4, "Sn": -0.7}, "charges_of_unlike_sites_e": {"Sn1": -0.56, "Sn2": -0.83}, "mean_basin_volumes_Å3": {"Ce": 23.2, "Pb": 30.1, "Sn": 31.8}}, "ground_state": {"method": "r²SCAN", "program": "our DFT code", "energy_above_hull_meV_per_atom": 5, "magnetic_order": "ferrimagnetic", "kind_of_order_is_decided_in_this_method": false}, "notes_on_the_results": {"notes": ["The remaining notes are on the crystal's structure and ground state.", "The magnetic order is undecided, since the lowest states are too close to rank with confidence."]}, "run_times": {"this_property": ["Our DFT code, r²SCAN single point with Bader charges (10 atoms, 480 k-points, spin-polarised): 2.9 min on 16 vCPUs (Intel Xeon)."]}}